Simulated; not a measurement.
{"formula": "Li2PbMnI6", "space_group": "R3", "property": "relaxed structure and formation energy", "method": {"name": "r²SCAN+U+rVV10 (U = 1.7 eV on Mn)", "program": "dft", "known_error": "On oxides and halides with a U in our tests, it missed measured formation enthalpies by 0.03 eV per atom and volumes by 2% on average. Its competing phases and elements may have used any of our builds. Put on one zero, their energies agreed within 0.13 meV per atom in nine of ten, but about one magnetic run in fifty ended in another state."}, "notes": ["A learned potential took the relaxation's first steps, and DFT finished it. No distortion of lower symmetry was looked for, except any that an order of spins or orbitals brings, so the crystal may be unstable against one.", "The values with spin–orbit coupling rest on a further run, with no atom moved and the spins started along c. All the others leave it out. In our tests on four compounds of Pb, formation energies lay 0.12 eV per atom below measured enthalpies on average without the coupling, and 0.03 below with it.", "The hull is built from a list of measured and predicted phases of these elements, in the same method. Most of those were relaxed by a learned potential and then loosely by DFT, which in a few left the potential's cell as it was.", "The energies of the metals with a U, and of O₂, F₂ and Cl₂, each have a shift that is fitted to measured formation enthalpies.", "A label such as Li1 counts that element's sites, in the structure's order.", "The formation energy is relative to bcc Li, fcc Pb, Mn's fitted energy and solid I₂.", "Our list of phases has no other structure of this formula, so none was compared.", "Its gap is called direct or indirect in the zone of the magnetic cell, which is twice as large as the crystal's primitive cell and folds its bands.", "In our tests on five chlorides and bromides, the gap in r²SCAN with a U was up to 1.5 eV too narrow.", "With spin–orbit coupling a gap in r²SCAN+U+rVV10 is usually too narrow, so it needn't be nearer the real one than the gap without.", "r²SCAN+U+rVV10 can choose the wrong magnetic order, or give one to a crystal that really has none."], "caution": "Some of these results are doubtful; see the notes after them.", "values": {"formation_energy_eV_per_atom": -0.983, "energy_above_hull_meV_per_atom": 37, "band_gap_eV": 3.05, "gap_is_direct": false, "least_direct_gap_eV": 3.06, "density_g_per_cm3": 5.11, "volume_Å3_per_atom": 33.72, "magnetic_order": "antiferromagnetic", "kind_of_order_is_decided_in_this_method": true, "net_moment_μB_per_formula_unit": 0.0, "formation_energy_with_spin_orbit_eV_per_atom": -0.946, "band_gap_with_spin_orbit_eV": 2.39, "dimensions_of_bonding": 3, "is_polar": true, "nearest_neighbours_Å": {"Mn–I": 2.9, "Li–I": 2.91, "Pb–I": 3.17}, "neighbours": {"Li1": "6 I (3 at 2.91 and 3 at 3.06 Å) [LiI₆ octahedron, angles 84 to 94°]", "Li2": "6 I (3 at 2.95 and 3 at 3.07 Å) [LiI₆ octahedron, angles 81 to 95°]", "Pb": "6 I (3 at 3.17 and 3 at 3.25 Å) [PbI₆ octahedron, angles 84 to 98°]", "Mn": "6 I (3 at 2.90 and 3 at 2.95 Å) [MnI₆ octahedron, angles 85 to 97°]", "I1": "1 Mn at 2.90 Å, 2 Li at 2.95 and 3.06 Å and 1 Pb at 3.25 Å", "I2": "2 Li at 2.91 and 3.07 Å, 1 Mn at 2.95 Å and 1 Pb at 3.17 Å"}, "shortest_distances_of_other_pairs_Å": {"Li–Pb": 3.83, "Li–Mn": 3.87}, "lowest_mixture_of_other_formulas": [{"formula": "LiI", "space_group": "Fm-3m", "share_of_atoms": 0.4, "formation_energy_eV_per_atom": -1.365, "structure_is_from": "the Materials Project"}, {"formula": "MnI2", "space_group": "P-3m1", "share_of_atoms": 0.3, "formation_energy_eV_per_atom": -0.848, "structure_is_from": "the Materials Project"}, {"formula": "PbI2", "space_group": "P6_3mc", "share_of_atoms": 0.3, "formation_energy_eV_per_atom": -0.732, "structure_is_from": "the Materials Project"}], "energy_above_that_mixture_meV_per_atom": 37}, "structure": {"cell": {"a": 7.498, "c": 20.778}, "sites": [["Li", "3a", 0, 0, 0], ["Li", "3a", 0, 0, 0.4941], ["Pb", "3a", 0, 0, 0.1843], ["Mn", "3a", 0, 0, 0.6804], ["I", "9b", -0.0015, 0.3326, 0.7511], ["I", "9b", 0.013, 0.6375, 0.2583]], "relaxed_in": "r²SCAN+U+rVV10 (U = 1.7 eV on Mn)", "before_relaxation": {"source": "a calculated one from the Alexandria database", "space_group": "R3", "cell": {"a": 7.581, "c": 20.952}, "sites": [["Li", "3a", 0, 0, 0], ["Li", "3a", 0, 0, 0.4947], ["Pb", "3a", 0, 0, 0.1841], ["Mn", "3a", 0, 0, 0.6802], ["I", "9b", 0.0021, 0.3302, 0.751], ["I", "9b", 0.0182, 0.6401, 0.2594]]}}, "notes_on_the_results": {"notes": ["Through its 6 I, Li1 shares a face with 1 Pb, edges with 3 Mn, and corners with 6 Li (Li–I–Li 131 to 140°) and 3 Pb. Through its 6 I, Li2 shares a face with 1 Mn, edges with 3 Pb, and corners with 6 Li (Li–I–Li 131 to 140°) and 3 Mn. Through its 6 I, Pb shares a face with 1 Li, edges with 3 Li, and corners with 3 Li and 6 Mn. Through its 6 I, Mn shares a face with 1 Li, edges with 3 Li, and corners with 3 Li and 6 Pb.", "The spins lie 7.5 Å or more apart and hardly couple, so they would be paramagnetic at all but the lowest temperatures.", "Occupations of the d shells' natural orbitals, out of 1 for each spin, with U = 1.7 eV on Mn: Mn, majority 1.00 × 5 and minority 0.10 × 2, 0.02 × 3.", "Its band edges weren't searched for again with spin–orbit coupling, so its gap with that may be too wide."]}, "run_times": {"relaxation_and_ground_state": ["The learned potential PET-OMat, first guess at the structure, which DFT may not use (10 atoms): 11 s on 4 vCPUs (Intel Xeon).", "r²SCAN+U+rVV10 single point, 3 runs (10 atoms, spin-polarised): from 13 s (25 k-points, light settings) to 17 s (3×3×3 k-mesh) on 4 vCPUs (Intel Xeon), summing to 45 s.", "r²SCAN+U+rVV10 single point, 6 runs (spin-polarised): from 9 s (20 atoms, 16 k-points, light settings) to 58 s (20 atoms, 64 k-points) on 16 vCPUs (Intel Xeon), summing to 2.5 min.", "r²SCAN+U+rVV10 relaxation (10 atoms, 3×3×3 k-mesh, spin-polarised, 5 steps): 19 s on 16 vCPUs (Intel Xeon).", "r²SCAN+U+rVV10 single point with band energies, 5 runs (20 atoms, spin-polarised): from 26 s (12 k-points, bands at 15 k-points) to 3.8 min (64 k-points, bands at 91 k-points) on 16 vCPUs, summing to 9.9 min.", "r²SCAN+U+rVV10+SOC single point with band energies (20 atoms, 12 k-points, bands at 15 k-points): 34 s on 16 vCPUs (AMD EPYC).", "Together these used 3.6 vCPU-hours."]}}